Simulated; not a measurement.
{"formula": "C12H15N7O2", "space_group": "P2_1/m", "property": "refractive index and optical absorption", "method": {"name": "r²SCAN+rVV10 by independent particles, moved to HSE06's gap, without excitons, local fields, phonons or spin–orbit coupling", "program": "dft", "known_error": "In our tests on three crystals of molecules or rare-gas atoms the refractive index was 6 to 9% too high, partly because their relaxed cells are denser than the measured ones."}, "notes": ["Local fields, which are strong in a molecule or a molecular ion, would lower the index most along its bonds, and can halve the birefringence, though they hardly changed a carbonate's.", "The onsets rest on HSE06's gap, which is too narrow in such crystals, and leave out excitons, which lower a real edge and so take back much of that error, or reverse it. In our two tests, that gap lay 0.3 and 0.4 eV above the measured edge of absorption.", "Coordinates of k are in the reciprocal axes of the conventional cell.", "The remaining notes are on the crystal's structure and ground state.", "In a crystal of molecules, the gap in r²SCAN+rVV10 was typically 35 to 45% narrower than by G₀W₀ in our tests."], "values": {"refractive_index_at_long_wavelengths": 1.78, "electronic_permittivity": 3.18, "refractive_index_at_589_nm": 1.83, "refractive_index_at_589_nm_by_polarisation": {"along b": 1.52, "at 6° from c": 1.9, "nearly perpendicular to the bc plane": 2.04}, "birefringence_at_long_wavelengths": 0.451, "birefringence_at_589_nm": 0.516, "abbe_number": 21, "onset_of_direct_absorption_at_1_per_μm_eV": 4.27, "onset_above_band_gap_eV": 0.19, "onset_of_direct_absorption_at_10_per_μm_eV": 4.43, "direct_absorption_at_589_nm_per_μm": 0, "efficiency_of_an_ideal_solar_cell_0.5_μm_thick_by_direct_absorption_percent": 0.0}, "structure": {"cell": {"a": 8.183, "b": 6.152, "c": 12.75, "beta": 106.52}, "sites": [["C", "2e", 0.0231, 0.25, 0.3505], ["C", "2e", 0.0778, 0.25, 0.8432], ["C", "2e", 0.113, 0.25, 0.461], ["C", "2e", 0.2524, 0.25, 0.0289], ["C", "2e", 0.2866, 0.25, 0.3579], ["C", "2e", 0.391, 0.25, 0.8845], ["C", "2e", 0.4255, 0.25, 0.5616], ["C", "2e", 0.7565, 0.25, 0.7933], ["C", "2e", 0.8435, 0.25, 0.3248], ["C", "2e", 0.878, 0.25, 0.511], ["C", "2e", 0.9303, 0.25, 0.8718], ["C", "2e", 0.9411, 0.25, 0.9863], ["H", "2e", 0.0798, 0.25, 0.7583], ["H", "2e", 0.114, 0.25, 0.1406], ["H", "2e", 0.3544, 0.25, 0.7955], ["H", "2e", 0.4066, 0.25, 0.3378], ["H", "2e", 0.5415, 0.25, 0.5358], ["H", "2e", 0.6145, 0.25, 0.2067], ["H", "2e", 0.7635, 0.25, 0.7094], ["H", "2e", 0.7906, 0.25, 0.1567], ["H", "2e", 0.8147, 0.25, 0.5753], ["H", "4f", 0.3151, 0.6068, 0.1943], ["H", "4f", 0.4209, 0.1049, 0.61], ["H", "4f", 0.4664, 0.1058, 0.9156], ["O", "2e", 0.3924, 0.25, 0.0979], ["O", "2e", 0.8153, 0.25, 0.022], ["N", "2e", 0.0474, 0.25, 0.5458], ["N", "2e", 0.1034, 0.25, 0.0572], ["N", "2e", 0.1342, 0.25, 0.287], ["N", "2e", 0.2349, 0.25, 0.9183], ["N", "2e", 0.2819, 0.25, 0.4642], ["N", "2e", 0.7427, 0.25, 0.2226], ["N", "2e", 0.7738, 0.25, 0.4092]], "relaxed_in": "r²SCAN+rVV10", "starting_structure": "a measured one from the Crystallography Open Database"}, "ground_state": {"method": "r²SCAN+rVV10", "program": "dft", "energy_above_hull_meV_per_atom": 138, "magnetic_order": "none"}, "notes_on_the_results": {"notes": ["Every transition is moved up by 0.80 eV, which makes the least direct gap 4.16 eV, as in HSE06. The band gap in HSE06 is 4.08 eV, and without phonons nothing is absorbed between the two.", "The transition across r²SCAN+rVV10's least direct gap, at the zone-boundary point k = (0.5, 0, −0.5), is forbidden or nearly so: its Kane energy 2|p|²/m is under 0.01 eV. The first transition at that point whose mean Kane energy is 1 eV or more lies 0.86 eV higher.", "Some polarisation reaches 1 per μm at 4.25 eV, and at 4.52 eV all of them do, a spread of 0.27 eV. The first polarisation lies nearly perpendicular to the bc plane and the last along b, 90° apart.", "Up to 11 eV, the mean ε₂, smoothed by 0.1 eV, has 5 peaks, of which the lowest in energy and the most prominent are 4.9 at 4.7 eV, 4.2 at 6.1 eV, 1.8 at 6.6 eV and 2.8 at 7.4 eV."]}, "run_times": {"this_property": ["HSE06 single point with band energies (72 atoms, 12 k-points, bands at 7 k-points): 23 s on 16 vCPUs (AMD EPYC).", "r²SCAN+rVV10 single point with independent-particle optics (72 atoms, 36 k-points, 18-point k-mesh for the optics, 269 bands, k·p interpolation between the k-points): 66 s on 16 vCPUs (Intel Xeon).", "r²SCAN+rVV10 single point with independent-particle optics (72 atoms, 36 k-points, 1 k-point for the optics, 97 empty bands): 93 s on 16 vCPUs (Intel Xeon).", "Together these used 49 vCPU-minutes."]}}